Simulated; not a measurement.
{"formula": "Ba2MgTe3", "space_group": "Pnma", "property": "relaxed structure and formation energy", "method": {"name": "r²SCAN+rVV10", "program": "dft", "known_error": "On compounds with a large volume per atom in our tests, it missed measured formation enthalpies by 0.06 eV per atom and volumes by 1.7% on average. Its competing phases and elements may have used any of our builds. Put on one zero, their energies agreed within 0.13 meV per atom in nine of ten, but about one magnetic run in fifty ended in another state."}, "notes": ["A learned potential took the relaxation's first steps, and DFT finished it. No distortion of lower symmetry was looked for, except any that an order of spins or orbitals brings, so the crystal may be unstable against one.", "The values with spin–orbit coupling rest on a further run, with no atom moved. All the others leave it out.", "The hull is built from a list of measured and predicted phases of these elements, in the same method. Most of those were relaxed by a learned potential and then loosely by DFT, which in a few left the potential's cell as it was.", "A label such as Ba1 counts that element's sites, in the structure's order.", "The formation energy is relative to bcc Ba, hcp Mg and trigonal Te.", "Our list of phases has no other structure of this formula, so none was compared.", "The gap in r²SCAN+rVV10 is typically 20 to 30% too narrow, by our tests.", "With spin–orbit coupling a gap in r²SCAN+rVV10 is usually too narrow, so it needn't be nearer the real one than the gap without."], "caution": "Some of these results are doubtful; see the notes after them.", "structure": {"cell": {"a": 9.81, "b": 4.764, "c": 19.089}, "sites": [["Ba", "4c", 0.0759, 0.25, 0.2131], ["Ba", "4c", 0.2419, 0.25, 0.9588], ["Mg", "4c", 0.1282, 0.25, 0.6343], ["Te", "4c", 0.0085, 0.25, 0.4021], ["Te", "4c", 0.189, 0.25, 0.7762], ["Te", "4c", 0.3822, 0.25, 0.5721]], "relaxed_in": "r²SCAN+rVV10", "before_relaxation": {"source": "a calculated one from the Alexandria database", "space_group": "Pnma", "cell": {"a": 9.938, "b": 4.815, "c": 19.292}, "sites": [["Ba", "4c", 0.0781, 0.25, 0.2139], ["Ba", "4c", 0.2416, 0.25, 0.9598], ["Mg", "4c", 0.1274, 0.25, 0.6347], ["Te", "4c", 0.009, 0.25, 0.4023], ["Te", "4c", 0.1864, 0.25, 0.7765], ["Te", "4c", 0.3808, 0.25, 0.5727]]}}, "values": {"formation_energy_eV_per_atom": -1.759, "energy_above_hull_meV_per_atom": 0, "cohesive_energy_eV_per_atom": 4.06, "band_gap_eV": 1.88, "gap_is_direct": true, "least_direct_gap_eV": 1.88, "density_g_per_cm3": 5.08, "volume_Å3_per_atom": 37.17, "magnetic_order": "none", "formation_energy_with_spin_orbit_eV_per_atom": -1.751, "band_gap_with_spin_orbit_eV": 1.65, "least_direct_gap_with_spin_orbit_eV": 1.65, "dimensions_of_bonding": 3, "is_polar": false, "nearest_neighbours_Å": {"Mg–Te": 2.76, "Ba–Te": 3.44}, "neighbours": {"Ba1": "7 Te (4 at 3.53, 2 at 3.62 and 1 at 3.67 Å)", "Ba2": "7 Te at 3.44 to 3.73 Å", "Mg": "4 Te (1 at 2.76, 1 at 2.77 and 2 at 2.82 Å) [MgTe₄ tetrahedron, angles 103 to 115°]", "Te1": "2 Mg at 2.82 Å (115° apart) and 4 Ba (2 at 3.58, 1 at 3.67 and 1 at 3.73 Å)", "Te2": "1 Mg at 2.77 Å and 5 Ba (1 at 3.52 and 4 at 3.53 Å)", "Te3": "1 Mg at 2.76 Å and 5 Ba (2 at 3.44, 1 at 3.58 and 2 at 3.62 Å)"}, "lowest_mixture_of_other_formulas": [{"formula": "BaTe", "space_group": "Fm-3m", "share_of_atoms": 0.667, "formation_energy_eV_per_atom": -2.114, "structure_is_from": "the Materials Project"}, {"formula": "MgTe", "space_group": "P6_3mc", "share_of_atoms": 0.333, "formation_energy_eV_per_atom": -1.029, "structure_is_from": "the Materials Project"}], "energy_above_that_mixture_meV_per_atom": -7}, "notes_on_the_results": {"notes": ["Through its 7 Te, Ba1 shares faces with 2 Ba, edges with 7 Ba and 4 Mg, and corners with 7 Ba. Through its 7 Te, Ba2 shares edges with 11 Ba and 3 Mg, and corners with 3 Ba and 4 Mg. Through its 4 Te, Mg shares edges with 7 Ba, and corners with 4 Ba and 2 Mg (Mg–Te–Mg 115°).", "The relaxed crystal is itself among the listed phases, one from Alexandria.", "No moments survive from a start with parallel spins.", "The band gap is direct, at Γ.", "Its band edges weren't searched for again with spin–orbit coupling, so its gap with that may be too wide."]}, "run_times": {"relaxation_and_ground_state": ["The learned potential PET-MAD, first guess at the structure, which DFT may not use (24 atoms): 11 s on 4 vCPUs (AMD EPYC).", "r²SCAN+rVV10 single point, 2 runs (24 atoms): 10 s (8 k-points) and 47 s (12 k-points, spin-polarised) on 4 vCPUs (AMD EPYC).", "r²SCAN+rVV10 relaxation, 2 runs (24 atoms): 54 s (12 k-points, 6 steps) and 61 s (40 k-points, 2 steps) on 4 vCPUs (Intel Xeon).", "r²SCAN+rVV10 single point with band energies, 2 runs (24 atoms, 12 k-points): 16 s (bands at 4 k-points) and 82 s (bands at 36 k-points) on 4 vCPUs.", "r²SCAN+rVV10+SOC single point with band energies (24 atoms, 8 k-points, bands at 13 k-points): 66 s on 16 vCPUs (Intel Xeon).", "Together these used 36 vCPU-minutes."]}}